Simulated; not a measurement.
{"formula": "LiPbPuO5", "space_group": "C2/c", "property": "effective masses", "method": {"name": "r²SCAN without spin–orbit coupling or phonons, as the bare bands' conductivity masses, averaged over each edge's carriers at 300 K", "program": "The DFT code and BoltzTraP2 26.3.1"}, "notes": ["A carrier's mass is the harmonic mean over directions.", "The distance to the next band is the least at one k-point, among the states within 0.1 eV of the edge.", "The moments are held in their order, which a real crystal may have lost at 300 K. Another order, even of nearly the same energy, can halve or double a heavy mass.", "Values are capped at 50 mₑ. A heavier mass is only rough, and the interpolation's noise can make it far too light.", "In reality an actinide's 5f bands are much changed by spin–orbit coupling and by correlation, which are left out, so the figures for any edge that is made of them are only a rough guide.", "Coordinates of k are in the reciprocal axes of the conventional cell.", "The remaining notes are on the crystal's structure and ground state.", "A partly filled 5f shell has several states in r²SCAN, and a calculation can end in one that is up to 0.1 eV per atom above the lowest, with another gap and another ranking of the magnetic orders.", "r²SCAN puts the filled 5f levels of plutonium too high and the empty ones too low, so the real gap may be much wider than r²SCAN's, as it was by 1.5 to 2 eV in our tests of three dioxides.", "With spin–orbit coupling a gap in r²SCAN is usually too narrow, so it needn't be nearer the real one than the gap without.", "r²SCAN can choose the wrong magnetic order, or give one to a crystal that really has none."], "caution": "Some of these results are doubtful; see the notes after them.", "structure": {"cell": {"a": 7.086, "b": 9.461, "c": 8.023, "beta": 115.23}, "sites": [["Li", "4e", 0, 0.0539, 0.25], ["Pb", "4e", 0, 0.434, 0.25], ["Pu", "4c", 0.25, 0.25, 0], ["O", "4e", 0, 0.6782, 0.25], ["O", "8f", 0.0592, 0.1919, 0.0897], ["O", "8f", 0.2459, 0.445, 0.0932]], "relaxed_in": "r²SCAN", "starting_structure": "a calculated one from the Alexandria database"}, "values": {"electron_mass_mₑ": 3.9, "electron_masses_by_direction_mₑ": {"at 10° from the normal to the ab plane": 2.3, "at 10° from a": 3.1, "along b": "over 50"}, "electron_density_of_states_mass_mₑ": 7.5, "effective_density_of_conduction_states_at_300_K_per_cm3": 5.1e+20, "conduction_bottom_at": "near k = (0.51, 0.03, −0.55)", "distance_to_the_next_conduction_band_of_its_spin_eV": 0.05, "hole_mass_mₑ": 3.1, "hole_masses_by_direction_mₑ": {"at 7° from [10−1]": 1.6, "along b": 4.7, "along [101]": 8.1}, "hole_density_of_states_mass_mₑ": 5.6, "effective_density_of_valence_states_at_300_K_per_cm3": 3.3e+20, "valence_top_at": "zone-boundary point k = (0.5, 0.5, −0.5)", "distance_to_the_next_valence_band_of_its_spin_eV": 0.2}, "ground_state": {"method": "r²SCAN", "program": "dft", "energy_above_hull_meV_per_atom": 48, "magnetic_order": "antiferromagnetic"}, "notes_on_the_results": {"notes": ["The conduction band comes within 0.02 eV of its bottom at the zone-boundary point k = (0.5, 0.5, −0.5) too.", "Electrons, whose edge lies at a point near k = (0.51, 0.03, −0.55): 2.26 mₑ at 10° from the normal to the ab plane, 3.10 at 10° from a and 120 along b, with a harmonic mean of 3.88. Their band comes within 0.02 eV of that edge at the zone-boundary point k = (0.5, 0.5, −0.5), where the gap counts as direct. Their density-of-states mass, with all bands and valleys, is 7.47 mₑ. At the edge's own wavevector, the next band of its spin lies 0.18 eV higher. Among the states within 0.1 eV of the edge, that vertical distance falls to about 0.05 eV.", "The gap of these bands, 1.69 eV, is well under HSE06's, 2.82, so their edges may be other states than the real ones, or have other shapes.", "The remaining notes are on the crystal's structure and ground state.", "The ground state's moments on plutonium are the spins alone, without the orbital moments that spin–orbit coupling brings. The real moments on plutonium, and their order, may be quite different, or they may vanish."], "on_the_method": {"known_error": "We have no test on magnets or on bands as narrow as its electrons' and holes', whose masses depend strongly on the functional, and whose real carriers often hop as small polarons."}}, "run_times": {"this_property": ["r²SCAN single point with band energies, 6 runs (16 atoms, 160 k-points, spin-polarised): from 27 s (bands at 2 k-points) to 2.0 min (bands at 320 k-points) on 16 vCPUs, summing to 7.5 min.", "BoltzTraP2, band interpolation and Boltzmann transport (16 atoms, 16 bands, 648 irreducible k-points): 19 s on 4 vCPUs (AMD EPYC).", "Together these used 2.0 vCPU-hours."]}}